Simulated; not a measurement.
{"formula": "Ba2FeN2", "space_group": "C2/m", "property": "Bader charges", "method": {"name": "r²SCAN, with Bader's analysis of the density", "program": "our DFT code", "known_error": "In our tests on over 100 crystals, our DFT code's and VASP's mean charges of an element differed by 0.01 e in the median, and by about 0.3 e at most, in perchlorates, where our DFT code's match a calculation with all the electrons."}, "notes": ["Sites are numbered by element in the order of the structure's list, and are given only where an element's atoms differ by 0.05 e or more.", "A Bader charge is not an oxidation state: in a salt it's usually smaller, and in an alloy it also counts how the atoms share the space.", "Our own script averages the atoms' charges, and gives any maximum of the density on a bond between two like atoms of a non-metal or metalloid to those atoms.", "The remaining notes are on the crystal's structure and ground state.", "r²SCAN can choose the wrong magnetic order, or give one to a crystal that really has none.", "r²SCAN puts the magnetic metals Cr, Fe and Co too low in energy beside many of their compounds, so this crystal's energy above the hull may be too high."], "caution": "The crystal's structure or ground state is in some doubt; see the notes after the results.", "structure": {"cell": {"a": 11.953, "b": 5.692, "c": 7.747, "beta": 126.61}, "sites": [["Ba", "4i", 0.0596, 0, 0.2939], ["Ba", "4i", 0.3147, 0, 0.9107], ["Fe", "4i", 0.3755, 0, 0.3698], ["N", "4i", 0.1929, 0, 0.1187], ["N", "4i", 0.4824, 0, 0.6699]], "relaxed_in": "r²SCAN", "starting_structure": "a calculated one from the Alexandria database"}, "values": {"mean_charges_e": {"Ba": 1.28, "Fe": 0.7, "N": -1.63}, "charges_of_unlike_sites_e": {"N1": -1.69, "N2": -1.57}, "mean_basin_volumes_Å3": {"Ba": 27.3, "Fe": 16.5, "N": 17.4}}, "ground_state": {"method": "r²SCAN", "program": "our DFT code", "energy_above_hull_meV_per_atom": 43, "magnetic_order": "antiferromagnetic"}, "notes_on_the_results": {"notes": ["The remaining notes are on the crystal's structure and ground state.", "Calculated moments can open a gap as narrow as this crystal's in one that is really a metal, as r²SCAN's do in TaSe₂, though a real gap may also be wider."]}, "run_times": {"this_property": ["Our DFT code, r²SCAN single point with Bader charges (10 atoms, 576 k-points, spin-polarised): 84 s on 16 vCPUs (AMD EPYC)."]}}